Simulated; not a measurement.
{"formula": "CaMgGa4", "space_group": "P-6m2", "property": "plasma frequency and Fermi velocity", "method": {"name": "r²SCAN", "program": "The DFT code and BoltzTraP2 26.3.1", "known_error": "In our tests on 28 metals, its plasma frequencies missed the measured ones by 13% in the median and were mostly too high, most of all in the magnets Fe and FeSn, at 1.7 and 2.6 times the measured."}, "notes": ["BoltzTraP2 interpolated the bands from 336 irreducible k-points. The sums over the Fermi surface are at 300 K, without spin–orbit coupling. The plasma frequency is Drude's, unscreened. All electrons are taken to have one mean free path λ, which isn't calculated. Correlations that make electrons heavier are left out."], "values": {"plasma_frequency_eV": 3.54, "rms_fermi_velocity_1e5_m_per_s": 6.93, "resistivity_times_mean_free_path_1e-16_ohm_m2": 28.4, "lowest_plasma_frequency_eV": 2.67, "highest_plasma_frequency_eV": 3.9, "resistivity_times_mean_free_path_along_best_axis_1e-16_ohm_m2": 23.3, "resistivity_times_mean_free_path_along_worst_axis_1e-16_ohm_m2": 50.3}, "structure": {"cell": {"a": 4.362, "c": 7.116}, "sites": [["Ca", "1a", 0, 0, 0], ["Mg", "1b", 0, 0, 0.5], ["Ga", "2h", "1/3", "2/3", 0.2156], ["Ga", "2i", "2/3", "1/3", 0.3065]], "relaxed_in": "r²SCAN", "starting_structure": "a calculated one from the Open Quantum Materials Database"}, "ground_state": {"method": "r²SCAN", "program": "dft", "energy_above_hull_meV_per_atom": 0, "magnetic_order": "none"}, "notes_on_the_results": {"notes": ["The plasma frequency is 3.90 eV in the ab plane and 2.67 along c, with a root mean square of 3.54. On their own k-mesh, these sums have 0.19 states per eV and atom at the Fermi level.", "The resistivity times λ is 23.3 × 10⁻¹⁶ Ω m² in the ab plane and 50.3 along c, with a harmonic mean of 28.4."]}, "run_times": {"this_property": ["r²SCAN single point with band energies, 2 runs (6 atoms, 486 k-points): 18 s (bands at 64 k-points) and 25 s (bands at 135 k-points) on 4 vCPUs (AMD EPYC).", "r²SCAN single point with band energies, 3 runs (6 atoms, 486 k-points): from 8 s (bands at 336 k-points) to 12 s (bands at 320 k-points) on 16 vCPUs (AMD EPYC), summing to 30 s.", "BoltzTraP2, band interpolation and Boltzmann transport, 3 runs (6 atoms, 4 bands): from 9 s (64 irreducible k-points) to 12 s (336 irreducible k-points) on 4 vCPUs (AMD EPYC), summing to 32 s.", "Together these used 13 vCPU-minutes."]}}